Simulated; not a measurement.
{"formula": "Li4AlTcO6", "space_group": "C2", "property": "magnetic ground state among collinear orders", "method": {"name": "r²SCAN", "program": "dft", "known_error": "On oxides and halides that come out as metals without a U in our tests, it told rightly whether a magnet has a net moment or is an antiferromagnet in 25 of 44, and gave moments to 32 of 38 that have no magnetic order. Its competing phases and elements may have used any of our builds. Put on one zero, their energies agreed within 0.13 meV per atom in nine of ten, but about one magnetic run in fifty ended in another state."}, "notes": ["The moments are spins alone, and a site's is that within a sphere whose radius is about 0.4 of its atom's shortest bond. That holds only a third to three quarters of a 4d or 5d ion's spin.", "A label such as O1 counts that element's sites, in the structure's order.", "The polarisation is averaged over about 0.1 eV.", "Without a U, r²SCAN can turn an insulating oxide or halide with moments into a metal.", "r²SCAN can give a metal moments that are too large, or that the real one lacks, and can choose the wrong order."], "caution": "Some of these results are doubtful; see the notes after them.", "values": {"magnetic_order": "ferromagnetic", "kind_of_order_is_decided_in_this_method": false, "net_moment_μB_per_formula_unit": 2.0, "magnetisation_T": 0.23, "site_moments_μB": {"Tc": 1.09, "O1": 0.05, "O3": 0.08}, "spin_polarisation_at_fermi_level_percent": 100, "whole_band_gap_of_the_insulating_spin_eV": 2.67, "list_of_orders": [{"order": "parallel spins", "energy_meV_per_magnetic_atom": 0}, {"order": "spins opposed in none of the Tc–Tc pairs at 4.99 Å and all at 5.07 Å", "energy_meV_per_magnetic_atom": 0.6}, {"order": "spins opposed in half of the Tc–Tc pairs at 4.99 Å and all at 5.07 Å", "energy_meV_per_magnetic_atom": 0.9}, {"order": "spins opposed in half of the Tc–Tc pairs at 4.99 Å and none at 5.07 Å", "energy_meV_per_magnetic_atom": 2.6}, {"order": "spins opposed in all of the Tc–Tc pairs at 4.99 Å and none at 5.07 Å", "energy_meV_per_magnetic_atom": 15.1}]}, "structure": {"cell": {"a": 5.053, "b": 8.599, "c": 5.069, "beta": 110.32}, "sites": [["Li", "2a", 0, 0, 0], ["Li", "2a", 0, 0.3169, 0], ["Li", "2a", 0, 0.6508, 0], ["Li", "2b", 0, 0.1485, 0.5], ["Al", "2b", 0, 0.8227, 0.5], ["Tc", "2b", 0, 0.4834, 0.5], ["O", "4c", 0.2189, 0.6585, 0.7265], ["O", "4c", 0.2385, 0.8343, 0.2751], ["O", "4c", 0.2464, 0.9749, 0.7275]], "relaxed_in": "r²SCAN", "starting_structure": "a calculated one from the Open Quantum Materials Database"}, "ground_state": {"method": "r²SCAN", "program": "dft", "energy_above_hull_meV_per_atom": 31}, "notes_on_the_results": {"notes": ["By their coarse meshes of k-points, the list's energies can be several meV off.", "The magnetic order is undecided, since the lowest states are too close to rank with confidence. One of them has opposed spins and no net moment, and the values are for another.", "This is the lowest state found from eight collinear starts. The list's distances and energies, per Tc, are from rougher runs with fewer k-points, on the structure relaxed from parallel spins. With the two compared states relaxed and with the full k-points, the best other state (spins opposed in half of the pairs at 4.99 Å and all at 5.07 Å) lies 0.5 meV per Tc higher. The gap depends on the order: in r²SCAN and on the same k-points, another state, with opposed spins and no net moment, has a gap of 0.38 eV. The list leaves out further states, from +7.8 up.", "It is a half-metal, with its gap in the minority spin."]}}